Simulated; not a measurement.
{"formula": "Pt4GaSn", "space_group": "P4/mmm", "property": "plasma frequency and Fermi velocity", "method": {"name": "r²SCAN", "program": "The DFT code and BoltzTraP2 26.3.1", "known_error": "In our tests on 28 metals, its plasma frequencies missed the measured ones by 13% in the median and were mostly too high, most of all in the magnets Fe and FeSn, at 1.7 and 2.6 times the measured."}, "notes": ["BoltzTraP2 interpolated the bands from 8041 irreducible k-points. The sums over the Fermi surface are at 300 K, without spin–orbit coupling. The plasma frequency is Drude's, unscreened. All electrons are taken to have one mean free path λ, which isn't calculated. Correlations that make electrons heavier are left out."], "values": {"plasma_frequency_eV": 7.51, "rms_fermi_velocity_1e5_m_per_s": 10.8, "resistivity_times_mean_free_path_1e-16_ohm_m2": 9.74, "lowest_plasma_frequency_eV": 7.42, "highest_plasma_frequency_eV": 7.69, "resistivity_times_mean_free_path_along_best_axis_1e-16_ohm_m2": 9.52, "resistivity_times_mean_free_path_along_worst_axis_1e-16_ohm_m2": 9.86}, "structure": {"cell": {"a": 3.957, "c": 6.876}, "sites": [["Pt", "4i", 0, 0.5, 0.2312], ["Ga", "1a", 0, 0, 0], ["Sn", "1d", 0.5, 0.5, 0.5]], "relaxed_in": "r²SCAN", "starting_structure": "a calculated one from the Alexandria database"}, "ground_state": {"method": "r²SCAN", "program": "dft", "energy_above_hull_meV_per_atom": 56, "magnetic_order": "none"}, "notes_on_the_results": {"notes": ["The plasma frequency is 7.42 eV in the ab plane and 7.69 along c, with a root mean square of 7.51. On their own k-mesh, these sums have 0.33 states per eV and atom at the Fermi level.", "The resistivity times λ is 9.86 × 10⁻¹⁶ Ω m² in the ab plane and 9.52 along c, with a harmonic mean of 9.74."]}, "run_times": {"this_property": ["r²SCAN single point with band energies, 7 runs (6 atoms, 392 k-points): from 10 s to 20 s (both of those: bands at 320 k-points) on 4 vCPUs, summing to 94 s.", "r²SCAN single point with band energies, 9 runs (6 atoms, 392 k-points): from 8 s (bands at 450 k-points) to 18 s (bands at 1,608 k-points) on 16 vCPUs, summing to 2.0 min.", "BoltzTraP2, band interpolation and Boltzmann transport, 5 runs (6 atoms, 6 bands): from 10 s (192 irreducible k-points) to 76 s (3,000 irreducible k-points) on 4 vCPUs (Intel Xeon), summing to 2.3 min.", "BoltzTraP2, band interpolation and Boltzmann transport (6 atoms, 6 bands, 8,041 irreducible k-points): 5.0 min on 32 vCPUs (Intel Xeon).", "Together these used 3.5 vCPU-hours."]}}